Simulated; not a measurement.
{"material": "Tl(0001) on NbC(001) (rock salt structure)", "family": "metal films on conducting carbides and nitrides", "design": {"metal": "Tl(0001)", "substrate": "NbC(001)"}, "interface": "Tl(0001) on NbC(001) (rock salt structure)", "metal_structure": "hcp", "model": "A clean film on a clean face, at 0 K. It is strained to a common cell with at least six of its atoms to a layer, and never to a smaller one or a multiple of that, even where the two lattices match, so it usually meets the face at many different sites. The work of adhesion is the work to part them, or twice the metal's surface energy if that is less. The contact angle follows from it by the Young–Dupré equation.", "method": "r²SCAN+rVV10 with PAW at 450 eV, in the DFT code. The learned potential PET-MAD searched for the face's reconstruction and the film's placing, and DFT relaxed the lowest that it found, with the ceramic's lower half held and the film's outer layers rigid. There is no dipole correction. The metal's surface energy is for the film's own strain, by r²SCAN+rVV10, with its own PAW datasets and a smooth cutoff centred on 300 eV. The crystal was strained in the plane as the film is, and its planes' spacing was relaxed. A slab of eight such planes, with one cell in the plane and so no room to reconstruct, was relaxed, and counted from that crystal. With no strain that method gives 0.46 J/m², against 0.47 at 450 eV in the DFT code. Each material's crystal, the ceramic's surface energy and an insulator's band edges were calculated once beforehand, and aren't among this design's timed runs. The crystals and edges are from the DFT code, and a surface energy whose method isn't given above is from the DFT code.", "check_against_measurements": {"summary": "The work of adhesion was compared with published wetting, mostly read at second hand (Samsonov 1980, Xiao 1996, Nicholas 1998, Frage 2002, and others). Nearly all is of liquid drops, whose works were divided by 0.78, the median ratio of the liquids' measured tensions to the calculated surface energies. Only six pairs on these crystals were scored, too few for a verdict. Changes between Ag, Cu, Co and Ni on TiN were 0.89 J/m² off, against 1.68 for predicting none. The one change of substrate was 2.7 J/m² off, against a single doubtful angle for Co on ZrN, so the least change is supported only for a change of metal. On TiN and TiC, Ag, Cu, Co and Sn came out 0.5 to 1.2 J/m² too high. Pairs that reacted in the laboratory or were disputed were left out, though some are allowed here, such as Co on TiC. The angle was not scored, and the height is unchecked. Those six are all on the rock salt structure. Two that were found later, Cu on Mo₂C and Ag on Ti₂SnC, were missed by 0.1 and 0.2 J/m². The second was calculated to wet fully, so its value is just twice silver's surface energy. The other structures are unchecked, as are films of Sb, Bi and compounds.", "properties": {"work of adhesion": {"bar": "missed, with an error in a change of 1.30 J/m² where at most 0.45 was allowed, on 4 independent changes where 8 were needed", "least_change_taken_as_resolved": "1.5 J/m²"}}}, "caution": "Some of these results are doubtful; see the notes after them.", "work_of_adhesion_J_per_m2": 0.94, "work_to_part_J_per_m2": 0.94, "work_to_part_before_sides_relax_J_per_m2": 0.99, "work_to_part_by_PET_MAD_J_per_m2": 0.6, "given_back_as_sides_relax_J_per_m2": {"film": 0.02, "ceramic": 0.03}, "contact_angle_degrees": 23, "metal_surface_energy_J_per_m2": 0.49, "ceramic_surface_energy_mean_of_both_faces_J_per_m2": 1.97, "first_layer_above_highest_ceramic_atom_angstrom": 2.78, "first_layer_to_nearest_ceramic_atom": {"Tl–Nb": {"least_angstrom": 3.3, "mean_angstrom": 3.39, "film_atoms": 9, "film_atoms_near_the_least": 9, "near_means_within_angstrom": 0.35}, "Tl–C": {"least_angstrom": 2.74, "mean_angstrom": 2.93, "film_atoms": 9, "film_atoms_near_the_least": 7, "near_means_within_angstrom": 0.35}}, "in_the_top_angstrom_of_a_cell_of_the_bare_face": "1 C and 1 Nb", "area_angstrom2": 100.1, "film_principal_strains": [0.0473, 0.0078], "angle_as_laid_between_film_shortest_in_plane_bond_and_face_shortest_repeat_degrees": 0.0, "k_mesh": [4, 2, 1], "structure_relaxed_by_PET_MAD": {"cell_angstrom": [[-6.329, 0.0, 0.0], [-3.165, -15.823, 0.0], [0.0, 0.0, 28.966]], "elements": ["Nb", "Nb", "Nb", "Nb", "Nb", "Nb", "Nb", "Nb", "Nb", "Nb", "C", "C", "C", "C", "C", "C", "C", "C", "C", "C", "Nb", "Nb", "Nb", "Nb", "Nb", "Nb", "Nb", "Nb", "Nb", "Nb", "C", "C", "C", "C", "C", "C", "C", "C", "C", "C", "Nb", "Nb", "Nb", "Nb", "Nb", "Nb", "Nb", "Nb", "Nb", "Nb", "C", "C", "C", "C", "C", "C", "C", "C", "C", "C", "Nb", "Nb", "Nb", "Nb", "Nb", "Nb", "Nb", "Nb", "Nb", "Nb", "C", "C", "C", "C", "C", "C", "C", "C", "C", "C", "Tl", "Tl", "Tl", "Tl", "Tl", "Tl", "Tl", "Tl", "Tl", "Tl", "Tl", "Tl", "Tl", "Tl", "Tl", "Tl", "Tl", "Tl", "Tl", "Tl", "Tl", "Tl", "Tl", "Tl", "Tl", "Tl", "Tl", "Tl", "Tl", "Tl", "Tl", "Tl", "Tl", "Tl", "Tl", "Tl"], "positions_angstrom": [[-4.747, -11.076, 5.676], [-4.747, -7.912, 5.676], [-4.747, -4.747, 5.676], [-4.747, -1.583, 5.676], [-7.912, -11.076, 5.676], [-1.583, -7.912, 5.676], [-1.583, -4.747, 5.676], [-1.583, -1.583, 5.676], [-4.747, -14.241, 5.676], [-7.912, -14.241, 5.676], [-6.33, -9.495, 5.5], [-6.33, -6.33, 5.5], [-6.33, -3.166, 5.5], [-0.001, -0.001, 5.5], [-3.165, -9.495, 5.5], [-3.165, -6.33, 5.5], [-3.165, -3.166, 5.5], [-3.165, -0.001, 5.5], [-6.33, -12.659, 5.5], [-3.165, -12.659, 5.5], [-6.329, -12.658, 7.774], [-6.329, -9.494, 7.774], [-6.329, -6.329, 7.774], [-6.329, -3.164, 7.774], [-3.164, -12.658, 7.774], [-3.164, -9.494, 7.774], [-3.164, -6.329, 7.774], [-3.164, -3.164, 7.774], [-3.164, 0.0, 7.774], [0.0, 0.0, 7.774], [-4.747, -11.076, 7.774], [-4.747, -7.911, 7.774], [-4.747, -4.747, 7.774], [-4.747, -1.582, 7.774], [-7.911, -11.076, 7.774], [-1.582, -7.911, 7.774], [-1.582, -4.747, 7.774], [-1.582, -1.582, 7.774], [-4.747, -14.24, 7.774], [-7.911, -14.24, 7.774], [-4.748, -11.076, 9.965], [-4.748, -7.912, 9.966], [-4.748, -4.748, 9.964], [-4.747, -1.581, 9.962], [-7.909, -11.074, 9.966], [-1.58, -7.911, 9.967], [-1.58, -4.748, 9.966], [-1.581, -1.583, 9.964], [-4.746, -14.242, 9.963], [-7.91, -14.239, 9.964], [-6.327, -9.496, 10.042], [-6.327, -6.331, 10.043], [-6.327, -3.166, 10.041], [0.0, -0.002, 10.041], [-3.166, -9.495, 10.042], [-3.166, -6.332, 10.042], [-3.166, -3.167, 10.041], [-3.164, -0.002, 10.041], [-6.328, -12.66, 10.041], [-3.165, -12.66, 10.041], [-6.336, -12.661, 12.139], [-6.341, -9.495, 12.142], [-6.341, -6.329, 12.142], [-6.336, -3.163, 12.139], [-3.16, -12.66, 12.137], [-3.156, -9.495, 12.139], [-3.156, -6.329, 12.139], [-3.16, -3.164, 12.136], [-3.166, -0.0, 12.138], [-6.331, -0.002, 12.138], [-4.752, -11.075, 12.33], [-4.75, -7.913, 12.331], [-4.752, -4.751, 12.33], [-4.75, -1.589, 12.333], [-7.914, -11.083, 12.344], [-7.915, -7.914, 12.347], [-1.586, -4.745, 12.344], [-1.586, -1.579, 12.338], [-4.751, -14.238, 12.332], [-7.915, -14.249, 12.339], [-7.835, -9.716, 15.17], [-11.019, -7.924, 15.024], [-7.833, -6.113, 15.17], [-7.818, -13.309, 15.122], [-11.009, -11.345, 15.032], [-7.826, -16.851, 15.066], [-10.99, -14.811, 15.064], [-14.172, -20.322, 15.032], [-10.977, -18.344, 15.119], [-9.703, -9.655, 17.978], [-6.523, -7.901, 17.971], [-9.703, -6.155, 17.978], [-9.701, -13.159, 17.968], [-6.528, -11.423, 17.971], [-9.697, -16.676, 17.97], [-12.862, -14.95, 17.969], [-9.691, -20.202, 17.97], [-12.865, -18.472, 17.966], [-7.748, -9.66, 20.708], [-10.913, -7.902, 20.708], [-7.748, -6.144, 20.708], [-7.748, -13.176, 20.708], [-10.913, -11.418, 20.708], [-7.748, -16.692, 20.708], [-10.913, -14.934, 20.708], [-14.077, -20.208, 20.708], [-10.913, -18.45, 20.708], [-9.858, -9.66, 23.466], [-6.693, -7.902, 23.466], [-9.858, -6.144, 23.466], [-9.858, -13.176, 23.466], [-6.693, -11.418, 23.466], [-9.858, -16.692, 23.466], [-13.022, -14.934, 23.466], [-9.858, -20.208, 23.466], [-13.022, -18.45, 23.466]]}, "structure_relaxed_by_DFT": {"cell_angstrom": [[-6.329, 0.0, 0.0], [-3.165, -15.823, 0.0], [0.0, 0.0, 28.966]], "elements": ["Nb", "Nb", "Nb", "Nb", "Nb", "Nb", "Nb", "Nb", "Nb", "Nb", "C", "C", "C", "C", "C", "C", "C", "C", "C", "C", "Nb", "Nb", "Nb", "Nb", "Nb", "Nb", "Nb", "Nb", "Nb", "Nb", "C", "C", "C", "C", "C", "C", "C", "C", "C", "C", "Nb", "Nb", "Nb", "Nb", "Nb", "Nb", "Nb", "Nb", "Nb", "Nb", "C", "C", "C", "C", "C", "C", "C", "C", "C", "C", "Nb", "Nb", "Nb", "Nb", "Nb", "Nb", "Nb", "Nb", "Nb", "Nb", "C", "C", "C", "C", "C", "C", "C", "C", "C", "C", "Tl", "Tl", "Tl", "Tl", "Tl", "Tl", "Tl", "Tl", "Tl", "Tl", "Tl", "Tl", "Tl", "Tl", "Tl", "Tl", "Tl", "Tl", "Tl", "Tl", "Tl", "Tl", "Tl", "Tl", "Tl", "Tl", "Tl", "Tl", "Tl", "Tl", "Tl", "Tl", "Tl", "Tl", "Tl", "Tl"], "positions_angstrom": [[-4.747, -11.076, 5.676], [-4.747, -7.912, 5.676], [-4.747, -4.747, 5.676], [-4.747, -1.583, 5.676], [-7.912, -11.076, 5.676], [-1.583, -7.912, 5.676], [-1.583, -4.747, 5.676], [-1.583, -1.583, 5.676], [-4.747, -14.241, 5.676], [-7.912, -14.241, 5.676], [-6.33, -9.495, 5.5], [-6.33, -6.33, 5.5], [-6.33, -3.166, 5.5], [-0.001, -0.001, 5.5], [-3.165, -9.495, 5.5], [-3.165, -6.33, 5.5], [-3.165, -3.166, 5.5], [-3.165, -0.001, 5.5], [-6.33, -12.659, 5.5], [-3.165, -12.659, 5.5], [-6.329, -12.658, 7.774], [-6.329, -9.494, 7.774], [-6.329, -6.329, 7.774], [-6.329, -3.164, 7.774], [-3.164, -12.658, 7.774], [-3.164, -9.494, 7.774], [-3.164, -6.329, 7.774], [-3.164, -3.164, 7.774], [-3.164, 0.0, 7.774], [0.0, 0.0, 7.774], [-4.747, -11.076, 7.774], [-4.747, -7.911, 7.774], [-4.747, -4.747, 7.774], [-4.747, -1.582, 7.774], [-7.911, -11.076, 7.774], [-1.582, -7.911, 7.774], [-1.582, -4.747, 7.774], [-1.582, -1.582, 7.774], [-4.747, -14.24, 7.774], [-7.911, -14.24, 7.774], [-4.751, -11.074, 9.958], [-4.756, -7.911, 9.958], [-4.753, -4.747, 9.958], [-4.756, -1.584, 9.959], [-7.913, -11.077, 9.96], [-1.579, -7.91, 9.961], [-1.581, -4.745, 9.96], [-1.579, -1.579, 9.959], [-4.754, -14.238, 9.959], [-7.91, -14.242, 9.96], [-6.333, -9.495, 10.046], [-6.332, -6.327, 10.046], [-6.333, -3.164, 10.046], [-0.003, 0.006, 10.047], [-3.166, -9.491, 10.05], [-3.166, -6.329, 10.05], [-3.166, -3.163, 10.049], [-3.168, -0.005, 10.048], [-6.332, -12.657, 10.047], [-3.167, -12.659, 10.048], [-6.336, -12.662, 12.132], [-6.338, -9.495, 12.133], [-6.337, -6.325, 12.134], [-6.335, -3.158, 12.134], [-3.165, -12.654, 12.132], [-3.162, -9.492, 12.132], [-3.162, -6.329, 12.131], [-3.165, -3.167, 12.13], [-3.169, -0.004, 12.132], [-6.332, 0.006, 12.134], [-4.752, -11.073, 12.261], [-4.752, -7.91, 12.263], [-4.752, -4.748, 12.261], [-4.752, -1.584, 12.256], [-7.916, -11.077, 12.249], [-7.916, -7.911, 12.248], [-1.587, -4.744, 12.248], [-1.587, -1.579, 12.251], [-4.752, -14.237, 12.256], [-7.916, -14.242, 12.252], [-7.781, -9.658, 15.096], [-10.983, -7.904, 15.0], [-7.781, -6.12, 15.091], [-7.779, -13.196, 15.071], [-10.976, -11.391, 15.008], [-7.792, -16.726, 15.04], [-10.96, -14.893, 15.035], [-14.139, -20.236, 15.011], [-10.947, -18.412, 15.065], [-9.735, -9.678, 17.762], [-6.59, -7.905, 17.775], [-9.734, -6.141, 17.759], [-9.739, -13.21, 17.761], [-6.585, -11.397, 17.772], [-9.747, -16.732, 17.769], [-12.91, -14.903, 17.767], [-9.753, -20.237, 17.774], [-12.901, -18.429, 17.759], [-7.698, -9.67, 20.318], [-10.863, -7.912, 20.318], [-7.698, -6.154, 20.318], [-7.698, -13.186, 20.318], [-10.863, -11.428, 20.318], [-7.698, -16.702, 20.318], [-10.863, -14.944, 20.318], [-14.027, -20.218, 20.318], [-10.863, -18.46, 20.318], [-9.808, -9.67, 23.076], [-6.643, -7.912, 23.076], [-9.808, -6.154, 23.076], [-9.808, -13.186, 23.076], [-6.643, -11.428, 23.076], [-9.808, -16.702, 23.076], [-12.972, -14.944, 23.076], [-9.808, -20.218, 23.076], [-12.972, -18.46, 23.076]]}, "notes_on_the_results": {"warnings": ["To fit the cell, the film's area is enlarged by over 5%. The metal's surface energy is that strained film's. The comparison with measurements used unstrained ones, so it doesn't test this one.", "The work to part, the contact angle and any cap on the work of adhesion are the strained film's too. A thick film or a drop would shed the strain, and its values would need a less strained cell."]}, "run_times": ["search of a film's placings with PET-MAD (116 atoms): 56 s on 16 vCPUs (AMD EPYC).", "r²SCAN+rVV10 relaxation of a slab, 5 runs (36 to 116 atoms): 34 to 490 s each on 16 vCPUs (AMD EPYC, Intel Xeon).", "r²SCAN+rVV10 relaxation of a metal's crystal and slab, 2 runs (2 atoms): 9 to 20 s each on 16 vCPUs (AMD EPYC)."]}